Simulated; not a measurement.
{"formula": "K4Nb2Si8O23", "space_group": "P-1", "property": "large polarons", "method": {"name": "r²SCAN, by Fröhlich's model and Feynman's solution of it, from the band masses, the Born charges and the vibrations at Γ", "program": "dft", "known_error": "In our tests on six simple semiconductors and halides, the electrons' coupling lay within 20% of the value that follows from measurements in five (listed by Devreese, arXiv:cond-mat/0004497) and was half of it in CuCl (whose measured phonon we took from memory), and holes, edges of d or f bands and compounds of Pb, Bi or Po weren't tested."}, "notes": ["Masses are in electron masses, at the polar phonons' energy from each band edge, and α is the Fröhlich coupling. The model leaves out short-range forces, which can trap a carrier whatever its α.", "Here k is in the reciprocal vectors of the cell that is given.", "The remaining notes are on the crystal's structure and ground state.", "In a wide-gap oxide of Ti, V, Nb, Ta, Mo or W, the gap in r²SCAN is typically 0 to 15% below the measured edge of absorption, by our tests."], "values": {"electron_frohlich_coupling": 23.5, "electron_polaron_binding_meV": null, "electron_polaron_mass_m_e": null, "hole_frohlich_coupling": 18.4, "hole_polaron_binding_meV": null, "hole_polaron_mass_m_e": null, "mean_longitudinal_polar_phonon_meV": 54}, "structure": {"cell": {"a": 6.751, "b": 7.84, "c": 10.969, "alpha": 76.22, "beta": 89.83, "gamma": 72.34}, "sites": [["K", "2i", 0.2768, 0.2503, 0.4737], ["K", "2i", 0.3285, 0.1802, 0.1433], ["Nb", "2i", 0.2145, 0.7838, 0.6989], ["Si", "2i", 0.0188, 0.4077, 0.7822], ["Si", "2i", 0.1782, 0.8045, 0.0134], ["Si", "2i", 0.1746, 0.7968, 0.3801], ["Si", "2i", 0.4773, 0.3234, 0.7705], ["O", "1a", 0, 0, 0], ["O", "2i", 0.0042, 0.3792, 0.2521], ["O", "2i", 0.0497, 0.0079, 0.3114], ["O", "2i", 0.0964, 0.648, 0.3263], ["O", "2i", 0.0808, 0.6442, 0.0831], ["O", "2i", 0.1515, 0.7511, 0.5284], ["O", "2i", 0.2588, 0.7777, 0.8813], ["O", "2i", 0.2611, 0.2752, 0.795], ["O", "2i", 0.372, 0.8019, 0.1032], ["O", "2i", 0.3861, 0.9114, 0.643], ["O", "2i", 0.4205, 0.7583, 0.3475], ["O", "2i", 0.4451, 0.5392, 0.7419]], "relaxed_in": "r²SCAN", "starting_structure": "a calculated one from the Materials Project"}, "ground_state": {"method": "r²SCAN", "program": "dft", "energy_above_hull_meV_per_atom": 0, "magnetic_order": "none"}, "notes_on_the_results": {"notes": ["ε∞ is 2.63 and ε₀ is 8.18, and 1/ε∞ − 1/ε₀, as a mean over directions, is 0.258. The longitudinal polar modes that screen most lie between 12 and 144 meV. One mean stands for them only roughly.", "Electrons, at the zone-boundary point k = (0, 0.5, 0): the conductivity mass is 23, and α uses ⟨√m⟩² = 26. Summed over the polar modes, α is 23.55, and with a mean phonon of 53 meV the length √(ħ/2mω) is 1.7 Å. The polaron is bound by 3250 meV, and its mass is 190000. With the band's anisotropy, the coupling adds to the polaron's mass, to first order, as α = 30.89 would in a round band. By direction and band, the masses run from about 5.6 to 170 or more, so one mass stands for them only roughly. The polaron's binding and mass count as no value, since so strongly coupled a carrier may well trap itself and hop, which a large polaron's model doesn't describe. Many carriers would lie further from the edge than the band was followed, so the conductivity mass and the polaron's mass are rough.", "Holes, at the zone-boundary point k = (0, 0.5, 0): the conductivity mass is 16, and α uses ⟨√m⟩² = 17. Summed over the polar modes, α is 18.37, and with a mean phonon of 55 meV the length √(ħ/2mω) is 2.1 Å. The polaron is bound by 2110 meV, and its mass is 47000. With the band's anisotropy, the coupling adds to the polaron's mass, to first order, as α = 24.28 would in a round band. By direction and band, the masses run from about 5.7 to 110 or more, so one mass stands for them only roughly. The polaron's binding and mass count as no value, since so strongly coupled a carrier may well trap itself and hop, which a large polaron's model doesn't describe. Many carriers would lie further from the edge than the band was followed, so the conductivity mass and the polaron's mass are rough.", "Each band within 0.12 eV of an edge is calculated out to 0.4 Å⁻¹ from it, and interpolated smoothly between the calculated directions. The conductivity mass is from the carriers' mean squared speed in those bands, by Boltzmann's weights. Their kT is set to two fifths of the phonons' energy, so that a parabolic band's current would be carried at that energy.", "For the coupling and the range of masses, a band is taken as a parabola in each direction, which understates α and the polaron's mass where it flattens further out. Where it doesn't reach the phonons' energy, the parabola is fitted where it comes nearest to that, and is rough. In the coupling, a split-off band counts by its Boltzmann factor at 300 K, or is left out if it's over 0.04 eV away and flat in some direction. A polaron's mass is the conductivity mass times the factor that Feynman's whole solution gives for the ellipsoid that best fits its band."]}, "run_times": {"this_property": ["r²SCAN DFPT Γ-point phonons, permittivity and Born charges with their ground state (37 atoms, 24 k-points, further k-points of its own for the field's response): 3.1 min on 16 vCPUs (Intel Xeon).", "r²SCAN single point with band energies (37 atoms, 24 k-points, bands at 189 k-points): 62 s on 16 vCPUs (Intel Xeon).", "Together these used 66 vCPU-minutes."]}}